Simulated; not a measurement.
{"film": "amorphous In–Zn oxide (In:Zn = 1:2)", "defect": "an added H₂ molecule", "series": "H₂ molecules in amorphous In–Zn oxide (In:Zn = 1:2), from site to site", "method": "Plane-wave PAW DFT in our DFT code, at the one k-point (¼, ¼, ¼) and at the film's own fixed lattice. r²SCAN found the structures, with the middle of a smooth cutoff at 330 eV in the searches and then at 540 eV. HSE06, DD-PBE0 and HISS are single points at those structures, at 510 eV. DD-PBE0 has 1/ε∞ = 0.249 of exact exchange, by the film's calculated ε∞, and HISS is a double range-separated hybrid. An even number of electrons was relaxed without spin, and then tested for a lower magnetic state in r²SCAN, but in the hybrids only at saddles with a narrow gap. \"HSE06, relaxed\" is no single point, but has each structure converged again in HSE06. At each charge DFT relaxed starting structures about the site, and for a full shell that stayed there a learned potential proposed more. The lowest form at the site was taken, which needn't be the lowest in the cell. Where hops were searched, it then settled, step by step, into any lower minimum that it reaches with its electrons kept, either over less than 0.2 eV or, if that minimum is no hop away, by a way no higher than its lowest hop. Values are for the settled form unless they say otherwise. Only intact H₂ was searched, and a split pair may lie lower. Its turning is treated as a harmonic vibration, which is crude in a wide void. A formation energy has the Fermi level at the conduction edge, counts O from ½O₂ and H from ½H₂ at rest, and has Kumagai and Oba's correction for a charge's images. A level (q/q′) is the Fermi level at which those charges tie. Levels are counted from the same method's conduction edge in the perfect cell, with its atoms at rest, so a negative one is in the gap and a positive one in the band. That edge is at Γ, from a 2×2×2 mesh. Electrons that spread over more than a quarter of the atoms are the band's, and give no value. Atoms' shares and charges, lengths and harmonic wavenumbers are r²SCAN's. A free energy adds the ideal gas and three modes for each atom that comes or goes, and no other change in the film's vibrations or edges. To see whether the glass itself had relaxed, each full shell's form was undone, with any missing O put back in the best of up to 25 holes. A form one hop away wasn't, and may include such a gain. It's the end of one of the lowest few hops, and others may end lower. In, Ga and Zn count as bonded to O within 2.65, 2.35 and 2.5 Å, and to H within 2.45, 2.2 and 2.25. A bond to O is broken or made if it passes that by 0.15 Å on both sides. Coordinates are in Å from the O, the vacant site, the H or the middle of two H.", "film's_making": "The film is modelled by 7 cubic, periodic and stoichiometric cells of 156 atoms, with no surface and no hydrogen of their own. A learned potential cooled each from a melt, at 10 K/ps from 1,900 to 700 K, at no pressure. 1 more of this film's cells was dropped for beginning to crystallise. r²SCAN relaxed the cells to zero pressure, though a cube keeps a shear stress of about 1 GPa, and aged them: it put a vacancy (neutral, and +2) or a proton at each O, or a hydride beside each metal atom, relaxed, undid that and relaxed again, and kept any form that was over 0.04 eV lower with no O–O or metal–metal bond. A wider search can still find lower ones. A sputtered or ALD film isn't made so, and its structure may differ.", "known_errors": "At 34 sites r²SCAN's search was repeated with twice the effort and another seed. Of their 60 forms, 49 kept their energy within 0.05 eV. Seven came out lower, by up to 0.4 eV (about 30% of r²SCAN's gap), and four higher, by up to 0.75. Forms in five compositions were relaxed again in cells eight times as large, in r²SCAN at the lower cutoff and with no new search. Some bare vacancies then gave their electrons to the band, and fell by 0.4 to 1.5 eV (30% of r²SCAN's gap or more), so the small cell can hold forms that a film wouldn't. They were all three neutral ones whose filled level lay within 0.3 eV of the conduction edge, three of 13 from there to 0.7, and seven of nine at +1 within 0.6, but none of 13 deeper forms. With electrons kept at the defect, 39 levels moved by 0.05 eV (root mean square; 4% of that gap), and 81 formation energies by 0.06, but 20 others, in which more than five atoms move over 0.5 Å, by 0.18 (15%). At the same structures, 16 r²SCAN levels differed in VASP by 0.04 eV, and 40 formation energies by 0.07 (root mean squares; 3 and 5% of the gap). From each method's conduction edge, 29 levels lay on average 0.57 eV higher in r²SCAN than in the RPA with G₀W₀'s edge, and 0.40 higher in HSE06 (19 and 14% of G₀W₀'s gap). DD-PBE0's and HISS's differed from the RPA's by 2 and 5% of it (root mean squares), though their gaps are 17% wider.", "lab_check": "We found no measured energy of H₂ in such a film, so that is unchecked. In crystalline ZnO, r²SCAN's harmonic H–H stretch was 1.4% under the one that measured lines imply.", "cell": {"atoms": "In24 Zn48 O84", "side_Å": 12.53, "film's_density_g/cm³": 6.17}, "site": "cell 2, site 121, an O that was chosen beside its cell's widest void", "cell's_gap_eV": {"r²SCAN": 0.82, "HSE06": 1.93, "DD-PBE0": 2.61, "HISS": 2.83, "HSE06, relaxed": 2.02}, "charges": [{"charge": "0", "starting_structures": "33, of which 6 went to another place or bonding", "hydrogen_is": "H₂", "hydrogen": [{"nearest_O_Å": 2.05, "other_H_Å": 0.751, "Bader_charge_e": 0.08}, {"nearest_O_Å": 2.381, "other_H_Å": 0.751, "Bader_charge_e": -0.1}], "from_the_chosen_site_Å": 2.45, "film's_change": {"furthest_move": "O by 0.14 Å"}, "atoms_within_3.5_Å_xyz": "H 0.04 0.36 0.11; H -0.04 -0.36 -0.11; O 0.61 1.93 1.29; Zn 2.19 -1.21 0.09; O -2.52 0.10 -0.17; Zn -1.85 -1.27 1.17; O 1.14 -1.84 -1.55; O 2.55 0.58 -0.92; Zn 0.34 0.67 2.71; O 1.25 -1.99 1.55; In 1.23 -0.03 -2.57; O -0.47 1.15 -2.57; Zn -2.17 0.09 -2.12; Zn -0.87 -2.52 -1.58; O -1.17 -0.57 2.85; O -1.27 -2.95 0.27; In 2.40 2.29 0.46", "H's_wavenumbers_cm⁻¹": [4199, 632, 567, 530, 450, 311], "formation_energy_eV": {"r²SCAN": 0.31, "HSE06": 0.41, "DD-PBE0": 0.4, "HISS": 0.3, "HSE06, relaxed": 0.41}, "a_lower_form_one_hop_away": {"hop": "from H₂ to one H on metal and a hydroxyl", "barrier_in_r²SCAN_eV": 0.33, "formation_energy_eV": {"r²SCAN": -0.05, "HSE06": -0.11, "DD-PBE0": -0.12, "HISS": -0.32, "HSE06, relaxed": -0.1}}, "to_add_for_a_free_energy_eV": {"for its H, against 0.05 bar of H₂": {"100 °C": 0.62, "250 °C": 0.84, "400 °C": 1.05}}}], "note_on_the_runs": "A run of rough relaxations has up to four, with the time of all and the steps of the longest.", "run_times": ["rough r²SCAN relaxations of a search, in our DFT code, 10 runs (156 to 158 atoms): 63 to 1,271 s each on 4 vCPUs (AMD EPYC, Intel Xeon).", "relaxations with a learned potential, and not DFT (158 atoms): 7 s on one shared H100.", "r²SCAN relaxation and single point, in our DFT code, 2 runs (156 to 158 atoms): 129 to 236 s each on 8 vCPUs (AMD EPYC, Intel Xeon).", "single points in HSE06, DD-PBE0, HISS, with the search for lower states, in our DFT code, 2 runs (156 to 158 atoms): 40 to 43 s each on one H100.", "HSE06 relaxation and single point, in our DFT code, 2 runs (156 to 158 atoms): 25 to 29 s each on one H100.", "r²SCAN force constants by finite differences, in our DFT code (158 atoms): 313 s on 8 vCPUs (AMD EPYC).", "the molecule H₂ in each method, in our DFT code (2 atoms): 80 s on one H200.", "rough r²SCAN relaxations of a search, in our DFT code (156 atoms): 37 s on 8 vCPUs (AMD EPYC).", "single points in r²SCAN, HSE06, DD-PBE0, HISS, with the search for lower states, in our DFT code (156 atoms): 104 s on one H100.", "single points in HSE06, with the search for lower states, in our DFT code (156 atoms): 34 s on one H100."]}